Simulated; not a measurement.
{"formula": "Zr2Ti2GeSi", "space_group": "P4mm", "property": "surface energy and work function", "of": {"face": "(0 0 1)", "terminations": ["Zr, with Ge at 0.76 Å beneath it as cut", "Zr, with Si at 0.73 Å beneath it as cut"]}, "method": {"name": "r²SCAN on a slab", "program": "dft", "known_error": "In our r²SCAN tests on four faces of Fe and Ni, work functions were 0.25 to 1.0 eV too low, and Fe's mean surface energy matched measurement; other magnets' are untested."}, "notes": ["The slab was started in the crystal's magnetic order, and no other was tried at the face.", "The surface stress is rough: in our test on one face of a metal, it went from 0.8 to 1.9 N/m with the mesh and the thickness.", "The moments are sizes, for each element's outermost atoms, however deep those lie. Each is within a sphere whose radius is about 0.4 of its atom's shortest bond, so a change in that bond at the face changes the value by that alone.", "The cut breaks 27.4 Zr–Zr (3.41 Å), 6.8 Zr–Ge (2.85 Å) and 6.8 Zr–Si (2.81 Å) bonds per nm², for the two new faces together.", "The slab's two sides differ, so its energy and stress are their means, and any pair of numbers is in the order of the terminations.", "The slab is bare and stoichiometric. A learned potential (PET-OMat) chose its cut and starting positions, from which r²SCAN relaxed it, with its middle held. A reconstruction may have been missed, and no other thickness was tried.", "The remaining notes are on the crystal's structure and ground state.", "r²SCAN can give a metal moments that are too large, or that the real one lacks, and can choose the wrong order."], "caution": "The crystal's structure or ground state is in some doubt; see the notes after the results.", "structure": {"cell": {"a": 3.823, "c": 7.384}, "sites": [["Zr", "1a", 0, 0, 0], ["Zr", "1b", 0.5, 0.5, 0.2823], ["Ti", "2c", 0.5, 0, 0.6472], ["Ge", "1a", 0, 0, 0.3857], ["Si", "1b", 0.5, 0.5, 0.9016]], "relaxed_in": "r²SCAN", "starting_structure": "a calculated one from the Open Quantum Materials Database", "slab": {"atoms": 12, "thickness_A": 14.8, "surface_cell": {"a": 3.82, "b": 3.82, "gamma": 90.0}}}, "values": {"mean_surface_energy_J_per_m2": 1.85, "work_function_eV": [3.18, 3.32], "mean_tensile_surface_stress_averaged_over_directions_N_per_m": -1.0, "outer_atoms_move_out_from_slab_middle_A": [{"Zr": -0.28}, {"Zr": -0.24}], "moment_within_spheres_of_topmost_atoms_μB": [{"Ti": 0.36}, {"Ti": 0.0}], "their_moment_within_spheres_in_the_crystal_μB": [{"Ti": 0.68}, {"Ti": 0.68}]}, "ground_state": {"method": "r²SCAN", "program": "dft", "energy_above_hull_meV_per_atom": 16, "magnetic_order": "ferromagnetic", "kind_of_order_is_decided_in_this_method": false}, "notes_on_the_results": {"notes": ["The remaining notes are on the crystal's structure and ground state.", "The magnetic order is undecided, since the lowest states are too close to rank with confidence."]}, "run_times": {"this_property": ["The learned potential PET-OMat, first guess at the structure, which DFT may not use (6 atoms): 16 s on 4 vCPUs (Intel Xeon).", "The learned potential PET-OMat, screening and relaxations of candidate slabs, 3 runs (at most 96 atoms): from 27 s (1 face) to 1.8 min (12 faces) on 16 vCPUs (Intel Xeon), summing to 2.7 min.", "r²SCAN relaxation in a fixed cell, 5 runs (spin-polarised, cell with vacuum): from 21 s (12 atoms, 100 k-points, 5 steps) to 7.1 min (48 atoms, 30 k-points, 8 steps) on 16 vCPUs, summing to 12 min.", "r²SCAN single point, 8 runs (spin-polarised): from 11 s (6 atoms, 2,025 k-points) to 11 min (48 atoms, 60 k-points, cell with vacuum) on 16 vCPUs, summing to 21 min.", "Together these used 9.7 vCPU-hours.", "These runs were for 4 cuts of its faces together."]}}